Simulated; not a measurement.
{"formula": "PrBe13", "space_group": "Fm-3c", "property": "plasma frequency and Fermi velocity", "method": {"name": "r²SCAN", "program": "Our DFT code and BoltzTraP2 26.3.1", "known_error": "In our tests on 28 metals, its plasma frequencies missed the measured ones by 13% in the median and were mostly too high, most of all in the magnets Fe and FeSn, at 1.7 and 2.6 times the measured."}, "notes": ["BoltzTraP2 interpolated the bands from 1240 irreducible k-points. The sums over the Fermi surface are at 300 K, without spin–orbit coupling. The plasma frequency is Drude's, unscreened. All electrons are taken to have one mean free path λ, which isn't calculated. Correlations that make electrons heavier are left out.", "The remaining notes are on the crystal's structure and ground state.", "Pr is calculated as trivalent, with its 4f electrons held in the core, so their moment and levels are left out. Its PAW file is pslibrary's, regenerated with an added f projector that was set by agreement with VASP."], "values": {"plasma_frequency_eV": 4.12, "rms_fermi_velocity_1e5_m_per_s": 5.93, "resistivity_times_mean_free_path_1e-16_ohm_m2": 18.4}, "structure": {"cell": {"a": 10.345}, "sites": [["Pr", "8a", 0.25, 0.25, 0.25], ["Be", "8b", 0, 0, 0], ["Be", "96i", 0, 0.1122, 0.1754]], "relaxed_in": "r²SCAN", "starting_structure": "a calculated one from the Materials Project"}, "ground_state": {"method": "r²SCAN", "program": "our DFT code", "energy_above_hull_meV_per_atom": 0, "magnetic_order_without_4f_moments": "none"}, "run_times": {"this_property": ["Our DFT code, r²SCAN single point with band energies, 11 runs (28 atoms, 6×6×6 k-mesh): from 5 s (bands at 20 k-points) to 36 s (bands at 1,240 k-points) on 16 vCPUs (AMD EPYC), summing to 2.5 min.", "BoltzTraP2, band interpolation and Boltzmann transport, 6 runs (28 atoms, 6 bands): from 7 s (35 irreducible k-points) to 26 s (1,240 irreducible k-points) on 4 vCPUs (Intel Xeon), summing to 65 s.", "Together these used 45 vCPU-minutes."]}}